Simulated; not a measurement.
{"formula": "C12H17N4O6P", "space_group": "Pmn2_1", "property": "orbital make-up of the electronic states", "method": {"name": "r²SCAN+rVV10, with Löwdin's projections of the states", "program": "our DFT code", "known_error": "In our tests on 61 crystals, our DFT code and VASP agreed within 0.05 eV on a centre and 1 point on a share nine times in ten, but another choice of orbitals often changes a share by 10 to 60% of itself, and typically moves a centre by 0.1 eV, or by 0.3 for an early metal's d and 0.7 for a metal's p."}, "notes": ["Our DFT code projects the states on free atoms' orbitals, made orthogonal by Löwdin's method, and our own script averages over energy, so counts and shares are approximate.", "A shell's centre is the mean energy of the middle 80% of its filled states, over all its element's atoms, and its marks are the means around their 10% and 90% points. Its count includes its share of the bonds, so a formally empty shell has one too.", "Energies are from the valence-band top, and states are counted down to −12 eV. A shell may have gaps between its marks, so its centre is a mean and needn't be a level. Weight in a distant band can pull a mark far out, and the centre too.", "The shares of the highest filled and the lowest empty state are means over any states that are degenerate with them. Those within 0.3 eV can differ, since a flatter band nearby can outweigh that state.", "The rest of the states lies in shells that aren't named, such as most elements' outer s, or in no orbital, as between the atoms.", "The remaining notes are on the crystal's structure and ground state.", "In a crystal of molecules, the gap in r²SCAN+rVV10 was typically 35 to 45% narrower than by G₀W₀ in our tests."], "caution": "Some of these results are doubtful; see the notes after them.", "structure": {"cell": {"a": 22.136, "b": 4.528, "c": 7.08}, "sites": [["C", "4b", 0.1152, 0.0845, 0], ["C", "4b", 0.1422, 0.7299, 0.2648], ["C", "4b", 0.1517, 0.8629, 0.0728], ["C", "4b", 0.1708, 0.0991, 0.7181], ["C", "4b", 0.1988, 0.7605, 0.9603], ["C", "4b", 0.2088, 0.879, 0.7822], ["H", "2a", 0, 0.4141, 0.2213], ["H", "2a", 0, 0.3769, 0.442], ["H", "2a", 0, 0.9918, 0.8011], ["H", "4b", 0.0667, 0.9897, 0.3207], ["H", "4b", 0.0771, 0.1822, 0.073], ["H", "4b", 0.0861, 0.7354, 0.4932], ["H", "4b", 0.0945, 0.3702, 0.7737], ["H", "4b", 0.1745, 0.2058, 0.5812], ["H", "4b", 0.2279, 0.5867, 0.0132], ["H", "4b", 0.2459, 0.7997, 0.6968], ["P", "2a", 0, 0.6801, 0.8105], ["O", "2a", 0, 0.267, 0.3245], ["O", "2a", 0, 0.5878, 0.0145], ["O", "4b", 0.0568, 0.5856, 0.7009], ["O", "4b", 0.1769, 0.5331, 0.3203], ["N", "4b", 0.0964, 0.8335, 0.3664], ["N", "4b", 0.1256, 0.194, 0.8282]], "relaxed_in": "r²SCAN+rVV10", "starting_structure": "a measured one from the Crystallography Open Database"}, "values": {"filled_shells": {"C 2p": {"electrons_per_atom": 2.7, "centre_eV": -5.35, "lower_mark_eV": -10.3, "upper_mark_eV": -1.7}, "H 1s": {"electrons_per_atom": 0.6, "centre_eV": -6.38, "lower_mark_eV": -10.1, "upper_mark_eV": -2.9}, "P 3p": {"electrons_per_atom": 1.5, "centre_eV": -4.76, "lower_mark_eV": -7.3, "upper_mark_eV": -2.5}, "O 2p": {"electrons_per_atom": 4.9, "centre_eV": -2.38, "lower_mark_eV": -6.4, "upper_mark_eV": -0.3}, "N 2p": {"electrons_per_atom": 3.8, "centre_eV": -5.45, "lower_mark_eV": -10.2, "upper_mark_eV": -0.6}}, "shares_within_0.3_eV_of_the_valence_band_top_percent": {"O 2p": 90, "N 2p": 6, "C 2p": 2, "the rest": 2}, "shares_within_0.3_eV_of_the_conduction_band_bottom_percent": {"C 2p": 74, "N 2p": 18, "O 2p": 3, "the rest": 4}, "shares_of_the_highest_filled_state_percent": {"O 2p": 89, "N 2p": 7, "C 2p": 2, "the rest": 1}, "shares_of_the_lowest_empty_state_percent": {"C 2p": 77, "N 2p": 13, "O 2p": 6, "the rest": 4}}, "ground_state": {"method": "r²SCAN+rVV10", "program": "our DFT code", "energy_above_hull_meV_per_atom": 187, "magnetic_order": "none"}, "notes_on_the_results": {"notes": ["What a shell has below the lowest energy that is counted, as in the 2s bands of N, O and F, is left out, so its count can be short. That limit may run through a band here, so the marks and centres of C 2p, H 1s and N 2p may depend on it."]}, "run_times": {"this_property": ["Our DFT code, r²SCAN+rVV10 single point with density of states (80 atoms, 72 k-points, 288-point k-mesh for the density of states): 7.6 min on 16 vCPUs (Intel Xeon)."]}}